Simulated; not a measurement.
{"material": "amorphous Si₆₇Ge₂₆Al₇ oxide", "family": "silicate glasses and oxynitrides", "design": {"base": "Si", "second": "Al", "second_percent": 7, "third": "Ge", "third_percent": 26, "fourth": null, "fourth_percent": 0, "nitrogen": 0}, "nominal_atomic_percent": {"Al": 2.36, "Ge": 8.77, "O": 66.27, "Si": 22.6}, "method": "The learned potential PET-MAD-S 1.6 cooled 6 melts of about 101 atoms (starting temperature 4100 to 4500 K) at 90 to 99 K/ps, with its pressure corrected to DFT's, to 45% of their starting temperature, and then to 300 K in a few ps. r²SCAN+rVV10 then relaxed each glass's atoms and volume at 0 K. Springs kept the hot anions from pairing. So fast a quench leaves more disorder than a real glass has, and the composition may really crystallise or unmix. VASP then calculated the cells in r²SCAN+rVV10 at one k-point, without spin. A cell counts as relaxed if no force is over 0.15 eV/Å. A learned potential proposes how the ions follow a strain or a field, and directions in which it slides are pinned. That can leave one cell's modulus a fifth too high. The moduli are Voigt's averages, an upper bound. Neighbours are counted within 1.32 times the cation's usual distance to its three nearest anions, and their means are over the cations. The mean bond length averages each kind of bond's median. The formation energy is from the elements' crystals and molecules, whose runs had their own cutoff and k-meshes, with no correction. The electrons' responses are plain r²SCAN's. The spectrum is of independent electrons on a finer mesh, with the empty bands raised by HSE06's shift. Tauc's line is fitted where α is 30,000 to 100,000 per cm, and no gap is given where it ends well below the cells' lowest transitions. The index is at 633 nm, from ε∞ in a finite field, with that spectrum's dispersion.", "check_against_measurements": {"summary": "Against measurements on dense films and bulk glasses of oxides and oxynitrides, this method's mean error, and its root-mean-square error in a change, were: density 1% low and 5% (45 cases); Young's modulus 18% low and 21% (29 cases); index 1% high and 3% (34 cases); dielectric constant κ 3% low and 37% (76 cases); Tauc gap 13% low and 23% (31 cases, and 1 with no value). Over amorphous materials of all sorts, they were 1% high and 2% for 50 bond lengths, and 1% high and 13% for 53 coordination numbers. No formation energy or thermal conductivity was compared.", "properties": {"density": {"bar": "met", "least_change_taken_as_resolved": "12%"}, "Young's modulus": {"bar": "missed, with an error in a change of 21% (23% among films), against a bar of 11% and 64% for predicting no change", "least_change_taken_as_resolved": "26%"}, "refractive index": {"bar": "missed, with an error in a change of 4.1% among films, against a bar of 3.5% and 19% for predicting no change", "least_change_taken_as_resolved": "7%"}, "dielectric constant κ": {"bar": "missed, with an error in a change of 37% (45% among films), against a bar of 15% and 90% for predicting no change", "least_change_taken_as_resolved": "45%"}, "Tauc gap": {"bar": "missed, with an error in a change of 23%, against a bar of 9% and 39% for predicting no change", "least_change_taken_as_resolved": "26%"}, "mean bond length": {"bar": "missed, with an error in a change of 2.7% among films, against a bar of 2% and 22% for predicting no change", "least_change_taken_as_resolved": "4%"}, "mean coordination number": {"bar": "missed, with an error in a change of 13% (15% among films), against a bar of 10% and 69% for predicting no change", "least_change_taken_as_resolved": "17%"}}}, "density_g_per_cm3": {"mean": 2.614, "standard_error": 0.043, "cells": 6}, "youngs_modulus_gpa": {"mean": 60.603, "standard_error": 2.537, "cells": 6}, "refractive_index": {"mean": 1.515, "standard_error": 0.011, "cells": 4}, "static_dielectric_constant": {"mean": 4.348, "standard_error": 0.128, "cells": 4}, "tauc_gap_ev": {"mean": 6.075, "standard_error": 0.215, "cells": 4}, "mean_coordination": {"mean": 4.0, "standard_error": 0.008, "cells": 6}, "mean_bond_length_angstrom": {"mean": 1.66, "standard_error": 0.0, "cells": 6}, "formation_energy_ev_per_atom": {"mean": -2.645, "standard_error": 0.012, "cells": 6}, "reuss_lower_bound_on_youngs_modulus_gpa": 55.916, "neighbours": {"Al": {"O": {"number": 4.0, "median_distance_angstrom": 1.731}}, "Ge": {"O": {"number": 4.019, "median_distance_angstrom": 1.745}}, "O": {"Al": {"number": 0.14, "median_distance_angstrom": 1.731}, "Ge": {"number": 0.531, "median_distance_angstrom": 1.745}, "Si": {"number": 1.364, "median_distance_angstrom": 1.62}}, "Si": {"O": {"number": 3.993, "median_distance_angstrom": 1.62}}}, "spectrum": {"note": "Near and below the gap it includes the defect states that so fast a quench leaves.", "photon_energy_ev": [5.1, 5.6, 6.1, 6.6, 7.1, 7.6, 8.1, 8.6, 9.1], "epsilon_2": [0.0, 0.002, 0.025, 0.087, 0.22, 0.447, 0.62, 0.69, 0.701]}, "notes_on_the_results": {"remarks": ["HSE06's highest filled and lowest empty levels at Γ, which may be a defect's, lie 5.89, 5.35, 5.10, 5.34 eV apart in the cells. It puts the six levels on each side of the gap 1.33 eV further apart, on average, than r²SCAN does.", "Tauc's line is fitted to the cells' mean r²SCAN spectrum of independent electrons, raised by that much, where α is 30,000 to 100,000 cm⁻¹. α first reaches 10,000 cm⁻¹ at 6.45 eV and 100,000 cm⁻¹ at 7.60 eV.", "The cells' own indices are 1.488, 1.508, 1.528, 1.536, and those cells' mean density is 2.656 g/cm³."]}, "run_times": ["melt and quench on the learned potential PET-MAD-S 1.6 (with VASP's single points, to correct its pressure), 6 runs (100 to 101 atoms): 7,883 to 13,337 s each on 4 vCPUs (AMD EPYC).", "r²SCAN+rVV10 relaxation in VASP, 6 runs (100 to 101 atoms): 279 to 1,707 s each on 16 vCPUs (AMD EPYC, Intel Xeon).", "r²SCAN response to a field in VASP, 4 runs (100 to 101 atoms): 883 to 4,598 s each on 16 vCPUs (AMD EPYC).", "r²SCAN response to a field in VASP (again, by damped steps, as the Born charges had missed their sum rule), 4 runs (100 to 101 atoms): 1,575 to 2,971 s each on 16 vCPUs (AMD EPYC).", "r²SCAN+rVV10 force constants in VASP, 4 runs (100 to 101 atoms): 1,166 to 1,774 s each on 16 vCPUs (AMD EPYC).", "r²SCAN+rVV10 elastic constants in VASP, 6 runs (100 to 101 atoms): 966 to 3,306 s each on 16 vCPUs (AMD EPYC, Intel Xeon).", "HSE06 levels in VASP, 4 runs (100 to 101 atoms): 202 to 251 s each on 16 vCPUs (AMD EPYC, Intel Xeon).", "r²SCAN optical spectrum in VASP, 4 runs (100 to 101 atoms): 331 to 865 s each on 16 vCPUs (AMD EPYC, Intel Xeon)."]}